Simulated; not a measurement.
{"formula": "YZr2RhPt2Zn3", "space_group": "Amm2", "property": "plasma frequency and Fermi velocity", "method": {"name": "r²SCAN", "program": "The DFT code and BoltzTraP2 26.3.1", "known_error": "In our tests on 28 metals, its plasma frequencies missed the measured ones by 13% in the median and were mostly too high, most of all in the magnets Fe and FeSn, at 1.7 and 2.6 times the measured."}, "notes": ["BoltzTraP2 interpolated the bands from 1488 irreducible k-points. The sums over the Fermi surface are at 300 K, without spin–orbit coupling. The plasma frequency is Drude's, unscreened. All electrons are taken to have one mean free path λ, which isn't calculated. Correlations that make electrons heavier are left out."], "values": {"plasma_frequency_eV": 3.6, "rms_fermi_velocity_1e5_m_per_s": 3.42, "resistivity_times_mean_free_path_1e-16_ohm_m2": 13.7, "lowest_plasma_frequency_eV": 3.13, "highest_plasma_frequency_eV": 4.36, "resistivity_times_mean_free_path_along_best_axis_1e-16_ohm_m2": 9.92, "resistivity_times_mean_free_path_along_worst_axis_1e-16_ohm_m2": 17.2}, "structure": {"cell": {"a": 3.613, "b": 12.433, "c": 7.154}, "sites": [["Y", "2a", 0, 0, 0], ["Zr", "4d", 0, 0.1989, 0.4017], ["Rh", "2a", 0, 0, 0.5945], ["Pt", "4e", 0.5, 0.1723, 0.1046], ["Zn", "2b", 0.5, 0, 0.3433], ["Zn", "4e", 0.5, 0.1289, 0.728]], "relaxed_in": "r²SCAN", "starting_structure": "a calculated one from the Open Quantum Materials Database"}, "ground_state": {"method": "r²SCAN", "program": "dft", "energy_above_hull_meV_per_atom": 62, "magnetic_order": "none"}, "notes_on_the_results": {"notes": ["The plasma frequency is 4.36 eV along a, 3.18 along b and 3.13 along c, with a root mean square of 3.60. On their own k-mesh, these sums have 0.76 states per eV and atom at the Fermi level.", "The resistivity times λ is 9.92 × 10⁻¹⁶ Ω m² along a, 16.8 along c and 17.2 along b, with a harmonic mean of 13.7."]}, "run_times": {"this_property": ["r²SCAN single point with band energies (9 atoms, 288 k-points, bands at 92 k-points): 37 s on 4 vCPUs (AMD EPYC).", "r²SCAN single point with band energies, 6 runs (9 atoms, 288 k-points): from 15 s (bands at 228 k-points) to 38 s (bands at 320 k-points) on 16 vCPUs (AMD EPYC), summing to 2.6 min.", "BoltzTraP2, band interpolation and Boltzmann transport, 4 runs (9 atoms, 7 bands): from 6 s (92 irreducible k-points) to 17 s (1,488 irreducible k-points) on 4 vCPUs (AMD EPYC), summing to 35 s.", "Together these used 46 vCPU-minutes."]}}